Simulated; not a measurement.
{"step": "MoCp(CO)2(NO)* → Mo(cyclo[CCHCHCHCH])(CO)2(NO)* + H*", "covered_by": "O*, 12 in the cell, or 6.8 a nm²", "abbreviations": {"Cp": "cyclopentadienyl, C5H5"}, "face": "Mo(110)", "about": "Part of a network of reactions for the thermal atomic layer deposition of Mo on itself. The slab was cut from the crystal at rev-vdW-DF2's lattice (a = 3.149 Å), and is 6.7 Å thick, with its lowest 50% of atoms held. In rev-vdW-DF2's tests of this slab with Cl, CO and an adatom, a finer k-mesh than the energies' moved an energy of adsorption by up to 0.03 eV (1.5%), a wider cell (where the site was the same) by 0.02 eV (0.8%), and more held layers by 0.02 eV (0.9%), where the percentages are of those energies' mean size. ", "method": "Plane-wave PAW DFT in our DFT code. rev-vdW-DF2 made the structures and vibrations, from starts that learned potentials proposed, and r²SCAN+rVV10, optB88-vdW and RPBE are single points on those structures. optB88-vdW is close kin to rev-vdW-DF2, so their agreement shows little. RPBE has no dispersion, so it binds large fragments too weakly, to the slab and to each other. A star marks what is adsorbed. Energies are electronic, with no zero-point energy unless they say so. PET-MAD ran with D3 dispersion. The slab is Mo100, with its lowest 50 atoms held, in a cell of 1.75 nm² by 25 Å, with a dipole correction. Its k-mesh is 2×2 shifted for structures and 3×3 for energies, which are extrapolated from a Gaussian smearing of 0.2 eV. Each energy had a search for lower electronic states. rev-vdW-DF2's also tested for a magnet, and the other methods have spin only where it found one. In a bond or a structure the slab's atoms are marked (s) and the layer's (l), and z is from the slab's highest atom under the layer alone. Atoms count as bonded within 1.22 times the sum of their covalent radii plus 0.1 Å, and hollows of different stacking aren't told apart. Wavenumbers are with the slab held still, so by the reduced mass the stretch of a bond to one of its atoms is too low, by up to about half where that atom is much the lighter. The layer is held still too, so the stretch of a heavy atom's bond to one of its light atoms can be several times too low. The layer's copies are spectators, and whatever the equation names is added to them. Every structure has that same count, which stay whole on the slab but are arranged anew, and its energy is taken against the layer alone, as its own search arranged it, which needn't be the lowest way. What is added can squeeze the spectators into the rest of a small cell, which can cost more than on a wide face at this coverage. Only a metal atom that is added, bare or in a complex, may bond to spectators, and not if one of its ligands is their like. Any other bond to one counts as another species, and so as another step. Whether such a layer would form, or last at a process's temperature, isn't tested here. Each reactant and product is at its lowest found, in a cell of its own with the whole layer. But MoCp(CO)2(NO)* was sought by landing the free molecule, so a lower form may lie behind a barrier. A path may pass through such a form, and the values still count from the given one.", "the_layer_alone_in_rev-vdW-DF2": {"copies_by_their_bonds": {"O to 3 Mo": 12}}, "search": "The learned potential PET-MAD began 18 scans and 40 guesses with the bonds half made, tried tops in 64 further arrangements of the spectators, and refined the lowest. DFT tried 3 of its lowest paths, and a lower one may exist. Moves between sites, of the spectators too, are taken to be faster than the step.", "known_errors": ["Against 15 barriers of small molecules on Ru, Rh, Ir and NiAl, derived from measurements (three are those of functionals that match molecular beams, one of them RPBE), the mean absolute error was 0.41 eV (46% of the mean size) in rev-vdW-DF2, 0.50 (55%) in r²SCAN+rVV10, 0.35 (39%) in optB88-vdW and 0.16 (18%) in RPBE. On average rev-vdW-DF2 put the 7 from the gas 0.56 eV (77%) too low, the 5 splittings on the surface 0.29 eV (31%) too low and the 3 recombinations 0.28 eV (22%) too high. In rev-vdW-DF2, 29 differences between them of over 0.2 eV (0.87 on average) were 58% off, and 86% had the right sign. So rev-vdW-DF2 missed our pass mark (0.2 eV and 25%, with differences under 50% off and 85% right in sign). RPBE met it. Trends between faces are barely tested. No measured case had a halogen, a precursor or a large ligand, or was on Mo or a silicide.", "In all 26 whole reactions that were checked against tabulated enthalpies (of metal halides, carbonyls and RuO₄), all four methods put the way from the gaseous precursor to the film too far uphill, by a mean 1.6 to 1.9 eV a molecule (47% to 57% of the mean size). Their spread doesn't show this error, and how it's shared among the steps is unknown.", "That check is of clean faces. Among spectators only two values were checked, water's binding among O on Ru and CO's barrier to burning among O on Rh (with 0.44 of a layer, against the measured 0.5), and the mean absolute error was 0.18 eV (20% of the mean size) in rev-vdW-DF2, 0.33 (37%) in r²SCAN+rVV10, 0.18 (21%) in optB88-vdW and 0.27 (30%) in RPBE. These are too few for a pass.", "A lower arrangement may exist. A fragment that is no step's reactant has seldom had such a start.", "Of 161 random states and tops on covered faces, a search twice as long from another seed found one lower by over 0.1 eV for 29 (18%), by 1.12 eV at most, and only a higher one for 25. It found one for 1 of the 2 that had none.", "In 14 random cases with no spin in the narrower cells, VASP's r²SCAN+rVV10 gave the saddles' heights over their two ends within 0.008 eV of this program's on average (1.0% of their mean size), and 0.04 eV at worst."], "outcome": "The top is a saddle that was converged on DFT's forces, with a negative curvature along its mode. DFT relaxations from its two sides gave the structures before and after it. Those could stop at 0.05 eV/Å, so either may be a shelf and no true minimum.", "top_above_the_reactants_eV": {"covered": {"rev-vdW-DF2": 1.84, "r²SCAN+rVV10": 1.93, "optB88-vdW": 1.82, "RPBE": 1.89, "range": "0.11 eV, 6% of their mean size (0.11 eV without RPBE)"}, "clean": {"rev-vdW-DF2": 2.0, "r²SCAN+rVV10": 2.06, "optB88-vdW": 2.04, "RPBE": 2.31}}, "top_above_the_free_molecule_eV": {"covered": {"rev-vdW-DF2": -3.57, "r²SCAN+rVV10": -4.12, "optB88-vdW": -3.37, "RPBE": -0.77, "range": "3.35 eV, 113% of their mean size (0.75 eV without RPBE)", "signs": "agree"}, "clean": {"rev-vdW-DF2": -4.14, "r²SCAN+rVV10": -4.71, "optB88-vdW": -3.92, "RPBE": -1.19}}, "rise_of_the_top_from_the_clean_face_eV": {"rev-vdW-DF2": 0.56, "r²SCAN+rVV10": 0.59, "optB88-vdW": 0.55, "RPBE": 0.43, "range": "0.16 eV, 30% of their mean size (0.04 eV without RPBE)", "signs": "agree"}, "entrance": "PET-MAD pressed the molecule through the layer onto the slab and lifted it off in several ways, and DFT relaxed only the highest point of the lowest one or two, with the height of its centre held and springs that keep its bonds from stretching far, which can raise it. A point whose layer then moved by over 0.8 Å is passed over, so the easiest way in may be lower. It lay 3.7 Å from the slab, and at -0.33 eV against the free molecule in rev-vdW-DF2. So no clear barrier over the gas was seen, but the potential may hide one further in.", "rates": {"about": "By transition-state theory, at kT/h over the highest in free energy of the top and the two sides, with no tunnelling, diffusion or count of equivalent paths. Where two fragments meet, a constant is per site, and is to be multiplied by both coverages. The adsorbate's atoms vibrate harmonically on a rigid slab, with imaginary modes and those under 50 cm⁻¹ raised to that, which understates the entropy of what is loosely bound. They leave out the layer's own vibrations and the entropy of its arrangements. The products apart have no energy here, so no rise to them is counted.", "°C": [200, 300, 400], "forward": {"rev-vdW-DF2_zero_point_change_to_the_top_eV": -0.19, "rev-vdW-DF2_prefactor_over_the_top_at_300_°C_per_s": "1.6e+13", "log10_rate_constant_per_s": {"rev-vdW-DF2": [-4.5, -1.3, 0.9], "r²SCAN+rVV10": [-5.5, -2.1, 0.2], "optB88-vdW": [-4.3, -1.2, 1.1], "RPBE": [-5.0, -1.7, 0.6], "range": [1.2, 0.9, 0.9], "range_without_RPBE": [1.2, 0.9, 0.9]}}, "from_the_gas": {"about": "Of an ideal gas that is trapped at every collision, and then either leaves or takes this step, on 15 sites a nm². It assumes a free way to where the path begins, which may be a ready hole in the layer, so the real chance may be orders of magnitude lower.", "collisions_per_site_and_s_at_10_Pa": [5100.0, 4700.0, 4300.0], "log10_chance_per_collision_if_the_way_in_is_free": {"rev-vdW-DF2": [0.0, 0.0, 0.0], "r²SCAN+rVV10": [0.0, 0.0, 0.0], "optB88-vdW": [0.0, 0.0, 0.0], "RPBE": [0.0, -0.1, -0.7], "range": [0.0, 0.1, 0.7], "range_without_RPBE": [0.0, 0.0, 0.0]}}}, "in_rev-vdW-DF2": {"apart": {"MoCp(CO)2(NO)*": "Mo to 3 Mo; C to 3 Mo (×2); O to 1 Mo; O to 2 Mo (×2); N to 3 Mo"}, "along_the_path": {"before": {"eV_against_the_top_on_the_structures_mesh": -0.43, "parting_C2–H3_Å": 1.09, "bonded": "Mo to 4 Mo; C to 3 Mo; O to 2 Mo (×2); N to 3 Mo"}, "top": {"eV_against_the_top_on_the_structures_mesh": 0.0, "parting_C2–H3_Å": 1.5, "bonded": "Mo to 4 Mo; C to 1 Mo; H to 1 Mo; C to 3 Mo; O to 2 Mo (×2); N to 3 Mo"}, "after": {"eV_against_the_top_on_the_structures_mesh": -0.44, "parting_C2–H3_Å": 2.33, "bonded": "Mo to 4 Mo; C to 1 Mo; H to 3 Mo; C to 3 Mo; O to 2 Mo (×2); N to 3 Mo"}}, "at_the_top": {"bonds_to_the_slab_Å": {"Mo1–Mo(s)": [2.63, 3.1, 3.14, 3.25], "C2–Mo(s)": [2.23], "H3–Mo(s)": [1.88], "C12–Mo(s)": [2.06, 2.35, 2.39], "O13–Mo(s)": [2.15, 2.27], "N16–Mo(s)": [2.0, 2.19, 2.51], "O17–Mo(s)": [2.11, 2.25]}, "own_bonds_Å": {"Mo1–C2": 2.27, "Mo1–C4": 2.33, "C2–C4": 1.45, "Mo1–C6": 2.35, "C4–C6": 1.42, "Mo1–C8": 2.35, "C6–C8": 1.45, "Mo1–C10": 2.35, "C2–C10": 1.45, "C8–C10": 1.41, "Mo1–C12": 2.14, "C12–O13": 1.35, "Mo1–C14": 2.02, "C14–O15": 1.15, "Mo1–N16": 2.1, "N16–O17": 1.46}, "bader_charge_e": -2.32, "bader_charges_e": {"Mo1": 1.23, "C2": -0.39, "C4": -0.12, "C6": -0.12, "C8": -0.12, "C10": -0.11, "C12": -0.19, "O13": -1.05, "C14": 0.88, "O15": -1.08, "N16": -0.77, "O17": -0.68}, "work_function_eV": {"the_layer_alone": 5.25, "with_it": 4.83}, "wavenumbers_cm-1": "1033i 57 65 71 103 133 155 163 220 267 299 305 321 327 342 353 382 402 417 431 443 449 467 564 570 583 629 634 699 801 804 818 824 874 886 981 1030 1042 1086 1095 1166 1271 1325 1366 1390 1407 1994 3115 3116 3139 3150", "to_the_nearest_spectators_Å": ["O13–O(l) 2.58", "H11–O(l) 2.75", "O17–O(l) 3.03"], "structure_Å": "Mo1 0.00 0.00 2.14; C2 -1.41 -1.77 2.19; H3 -2.37 -2.53 1.32; C4 -0.24 -2.18 2.94; H5 0.46 -2.96 2.65; C6 -0.11 -1.33 4.07; H7 0.68 -1.37 4.82; C8 -1.24 -0.44 4.09; H9 -1.45 0.31 4.85; C10 -2.06 -0.75 2.98; H11 -2.99 -0.25 2.71; C12 1.94 -0.29 1.29; O13 3.23 -0.17 1.63; C14 1.14 1.25 3.23; O15 1.82 1.91 3.89; N16 -0.97 1.61 1.21; O17 -1.41 2.97 1.51; Mo(s) -1.29 -1.79 -0.03; Mo(s) -2.11 0.77 -0.20; Mo(s) 1.36 -1.61 -0.19; Mo(s) 0.64 1.07 -0.18; Mo(s) 3.26 0.97 -0.19; Mo(s) 4.18 -1.55 0.10; Mo(s) -0.21 3.61 -0.10; Mo(s) -2.95 3.51 -0.04; O(l) 5.71 -0.68 1.13; O(l) -5.11 -0.82 1.05; O(l) -4.37 2.51 1.08"}}, "doubts": ["Some of these results are doubtful; see the notes after them."], "notes_on_the_results": {"doubts": ["In rev-vdW-DF2 1 of 4 starts of MoCp(CO)2(NO)* didn't stay as they were. The lowest of those became MoCpN(CO)2* + O*, 2.84 eV below the given state, which may be short-lived.", "In rev-vdW-DF2 2 of 4 starts of MoCp(CO)2(NO)* on the clean face didn't stay as they were. The lowest of those became MoCpN(CO)2* + O*, 3.82 eV below the given state, which may be short-lived.", "On PET-MAD 39 of 112 starts of MoCp(CO)2(NO)* on the clean face broke up, so it may split as it lands. Its state is only the lowest that stayed whole."]}, "run_times": ["a search for a fragment's layers with the learned potential PET-MAD (137 atoms): 3,365 s on 16 vCPUs (AMD EPYC).", "anneals by molecular dynamics, and relaxations with a learned potential, and not DFT (112 atoms): 127 s on one shared H100.", "relaxations with a learned potential, and not DFT (112 atoms): 1 s on one shared H100.", "rev-vdW-DF2 relaxation of a slab in our DFT code, 4 runs (112 atoms): 146 to 372 s each on 16 vCPUs (AMD EPYC, Intel Xeon).", "rev-vdW-DF2 single point on a slab in our DFT code, with a search for lower electronic states, 3 runs (112 atoms): 223 to 639 s each on 16 vCPUs (AMD EPYC, Intel Xeon).", "a search for a fragment's poses with the learned potential PET-MAD (117 atoms): 1,291 s on 16 vCPUs (AMD EPYC).", "a search for a step's saddles with the learned potential PET-MAD, 2 runs (117 to 129 atoms): 2,539 to 2,577 s each on 16 vCPUs (AMD EPYC, Intel Xeon).", "a search for a fragment's poses among spectators with the learned potential PET-MAD (129 atoms): 1,024 s on 16 vCPUs (AMD EPYC).", "rev-vdW-DF2 search for a saddle and its ends in our DFT code, with the learned potential PET-MAD choosing the steps (129 atoms): 4,601 s on 16 vCPUs (Intel Xeon).", "r²SCAN+rVV10 single point on a slab in our DFT code, with a search for lower electronic states, 2 runs (112 to 129 atoms): 332 to 428 s each on 16 vCPUs (AMD EPYC, Intel Xeon).", "optB88-vdW single point on a slab in our DFT code, with a search for lower electronic states, 2 runs (112 to 129 atoms): 105 to 291 s each on 16 vCPUs (AMD EPYC, Intel Xeon).", "RPBE single point on a slab in our DFT code, with a search for lower electronic states, 2 runs (112 to 129 atoms): 92 to 120 s each on 16 vCPUs (AMD EPYC, Intel Xeon).", "a run of our DFT code that needed more memory (129 atoms): 357 s on 16 vCPUs (AMD EPYC).", "rev-vdW-DF2 single point on a slab in our DFT code, with a search for lower electronic states (129 atoms): 370 s on 32 vCPUs (Intel Xeon).", "rev-vdW-DF2 force constants of an adsorbate by finite differences in our DFT code, 3 runs (129 atoms): 1,350 to 1,559 s each on 16 vCPUs (AMD EPYC)."]}